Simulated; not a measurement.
{"formula": "NiInSe2", "space_group": "Cc", "property": "relaxed structure and formation energy", "method": {"name": "r²SCAN", "program": "dft", "known_error": "On magnetic metals in our tests, it missed measured formation enthalpies by 0.08 eV per atom and volumes by 2% on average. Its competing phases and elements may have used any of our builds. Put on one zero, their energies agreed within 0.13 meV per atom in nine of ten, but about one magnetic run in fifty ended in another state."}, "notes": ["A learned potential took the relaxation's first steps, and DFT finished it. No distortion of lower symmetry was looked for, except any that an order of spins or orbitals brings, so the crystal may be unstable against one.", "The hull is built from a list of measured and predicted phases of these elements, in the same method. Most of those were relaxed by a learned potential and then loosely by DFT, which in a few left the potential's cell as it was.", "In our tests the cohesive energies of 22 transition metals missed by 0.4 eV per atom on average, and a compound carries its elements' errors in proportion.", "The states at the Fermi level are averaged over about 0.1 eV.", "A label such as Se1 counts that element's sites, in the structure's order.", "Our list of phases has no other structure of this formula, so none was compared.", "Without a U, r²SCAN can turn an insulating sulfide or selenide with moments into a metal, as r²SCAN did GaV₄S₈ in our tests, though most such metals had no gap in HSE06 either.", "r²SCAN can give a metal moments that are too large, or that the real one lacks, and can choose the wrong order."], "values": {"formation_energy_eV_per_atom": -0.443, "energy_above_hull_meV_per_atom": 80, "cohesive_energy_eV_per_atom": 3.47, "band_gap_eV": 0.0, "states_at_fermi_level_per_eV_per_atom": 0.16, "unenhanced_sommerfeld_coefficient_mJ_per_K2_per_mol_of_atoms": 0.39, "density_g_per_cm3": 5.73, "volume_Å3_per_atom": 24.01, "magnetic_order": "ferromagnetic", "kind_of_order_is_decided_in_this_method": true, "net_moment_μB_per_formula_unit": 1.0, "dimensions_of_bonding": 3, "is_polar": true, "nearest_neighbours_Å": {"Ni–Se": 2.36, "In–Se": 2.64}, "neighbours": {"Ni": "4 Se (1 at 2.36, 2 at 2.37 and 1 at 2.39 Å) [NiSe₄ tetrahedron, angles 103 to 118°]", "In": "4 Se (1 at 2.64 and 3 at 2.65 Å) [InSe₄ tetrahedron, angles 106 to 117°]", "Se1": "2 Ni at 2.36 and 2.37 Å (114° apart) and 2 In at 2.64 and 2.65 Å", "Se2": "2 Ni at 2.37 and 2.39 Å (124° apart) and 2 In at 2.65 Å"}, "shortest_distances_of_other_pairs_Å": {"Ni–Ni": 3.96, "Ni–In": 3.96}, "lowest_mixture_of_other_formulas": [{"formula": "In2Se3", "space_group": "P6_1", "share_of_atoms": 0.625, "formation_energy_eV_per_atom": -0.692, "structure_is_from": "the Materials Project"}, {"formula": "Ni3Se2", "space_group": "R32", "share_of_atoms": 0.312, "formation_energy_eV_per_atom": -0.289, "structure_is_from": "the Materials Project"}, {"formula": "Ni", "share_of_atoms": 0.062}], "energy_above_that_mixture_meV_per_atom": 80}, "structure": {"cell": {"a": 8.3, "b": 8.072, "c": 7.026, "beta": 125.3}, "sites": [["Ni", "4a", 0, 0.1133, 0], ["In", "4a", 0.0086, 0.3777, 0.5], ["Se", "4a", 0.12, 0.1106, 0.7658], ["Se", "4a", 0.1537, 0.3475, 0.2512]], "relaxed_in": "r²SCAN", "before_relaxation": {"source": "a calculated one from the Alexandria database", "space_group": "I-42d", "cell": {"a": 5.822, "c": 11.541}, "sites": [["Ni", "4a", 0, 0, 0], ["In", "4b", 0, 0, 0.5], ["Se", "8d", 0.1967, 0.25, 0.125]]}}, "notes_on_the_results": {"notes": ["The crystal's relaxation began in space group I-42d with 8 atoms in the primitive cell, and didn't keep that symmetry.", "Through its 4 Se, Ni shares corners with 4 Ni (Ni–Se–Ni 114 to 124°) and 8 In. Through its 4 Se, In shares corners with 8 Ni and 4 In (In–Se–In 99 to 102°).", "The formation energy is relative to ferromagnetic fcc Ni, tetragonal In and trigonal Se.", "It has no gap, as the valence and conduction bands overlap, by at least 0.36 eV."]}, "run_times": {"relaxation_and_ground_state": ["The learned potential PET-OMat, first guess at the structure, which DFT may not use (8 atoms): 14 s on 4 vCPUs (Intel Xeon).", "r²SCAN single point, 6 runs (8 atoms): from 13 s (200 k-points, light settings) to 41 s (432 k-points, spin-polarised) on 4 vCPUs (AMD EPYC), summing to 2.1 min.", "r²SCAN single point, 10 runs (spin-polarised): from 18 s (16 atoms, 100 k-points, light settings) to 67 s (16 atoms, 216 k-points) on 16 vCPUs (AMD EPYC), summing to 5.3 min.", "r²SCAN relaxation, 3 runs (spin-polarised): from 15 s (8 atoms, 200 k-points, 5 steps) to 72 s (16 atoms, 120 k-points, 5 steps) on 16 vCPUs (AMD EPYC), summing to 2.5 min.", "r²SCAN single point with band energies, 2 runs (8 atoms, 420 k-points, spin-polarised): 30 s (bands at 10 k-points) and 49 s (bands at 294 k-points) on 16 vCPUs (AMD EPYC).", "Together these used 2.6 vCPU-hours."]}}